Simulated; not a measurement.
{"formula": "Ge5Te4S", "space_group": "Imm2", "property": "point defect", "of": {"defect": "Te vacancy", "site": ["Te", "4d", 0, 0.099, 0.1328]}, "method": {"name": "r²SCAN+rVV10 supercell at one k-point, searched from several starting structures in PBEsol, corrected for its size, and set against HSE06's band edges", "program": "VASP 6.6.1, with our DFT code for the band edges and the permittivity, and pydefect 0.10.1 for the correction", "known_error": "Seven anion vacancies' levels were 0.6 eV from measured ones on average; formation energies were 0.5 eV off for Schottky and Frenkel pairs, nearly all in halides, and a like calculation of neutral oxygen vacancies was 0.8 eV off."}, "caution": "Some of these results are doubtful; see the notes after them.", "values": {"host_band_gap_eV": 0.55, "stable_charges": [0, -1, -2], "further_charges_may_be_stable": true, "transition_levels": [{"charges": "0/-1", "above_valence_band_eV": 0.0, "below_conduction_band_eV": 0.55, "kind": "shallow acceptor"}, {"charges": "-1/-2", "above_valence_band_eV": 0.0, "below_conduction_band_eV": 0.55, "kind": "shallow acceptor"}], "formation_energy_with_fermi_level_at_valence_band_top_eV": {"0": 0.92, "-1": 0.92, "-2": 0.92}, "formation_energy_with_fermi_level_in_mid_gap_eV": null, "growth_for_these_energies": {"favours_the_defect": "most", "chemical_potentials_from_elements_at_0_K_eV": {"Te": -0.14}, "in_equilibrium_with": ["the phases into which the crystal would decompose, in its place", "elemental Ge", "solid GeTe from Alexandria"]}}, "structure": {"cell": {"a": 4.07, "b": 29.217, "c": 4.345}, "sites": [["Ge", "2a", 0, 0, 0], ["Ge", "4d", 0, 0.2, 0.0633], ["Ge", "4d", 0, 0.4055, 0.0676], ["Te", "4d", 0, 0.099, 0.1328], ["Te", "4d", 0, 0.3021, 0.1307], ["S", "2b", 0, 0.5, 0.1501]], "relaxed_in": "r²SCAN+rVV10", "starting_structure": "a calculated one from the Alexandria database"}, "ground_state": {"method": "r²SCAN+rVV10", "program": "our DFT code", "energy_above_hull_meV_per_atom": 73, "magnetic_order": "none"}, "notes_on_the_results": {"notes": ["Charges from +2 to −4 were calculated, in a supercell of 60 atoms whose images lie 9.6 Å apart. There, at one mean-value k-point, away from Γ, VASP relaxed 24 defect structures with PBEsol, and then, with r²SCAN+rVV10, the best at each charge that the defect held. A relaxation stops, often at its first step in the second functional, once it is predicted to gain under 4 meV more in the first or 8 meV in the second, and that gain is counted. One that runs out of steps may have up to 50 meV left. The size correction (after Kumagai and Oba) uses a static permittivity taken as 37 to over 200 by axis. In our DFT code's perturbation theory with r²SCAN a polar vibration is imaginary, at 72i cm⁻¹, perhaps only for want of k-points, and that vibration is taken as real and very soft. That functional gives this crystal a direct gap of only 0.47 eV, so the permittivity is a rough one, from a coarse k-mesh that avoids the points of high symmetry. Of two sites it is on the one that is lowest at a charge of +2, by 0.05 eV in PBEsol. Its other charges were started only there, and on another site its levels may differ.", "Aligned by the mean electrostatic potential, HSE06's valence-band top lies 0.08 eV below r²SCAN+rVV10's, and its conduction-band bottom 0.14 eV above r²SCAN+rVV10's, whose gap is 0.33 eV with the supercell's settings. These values leave out spin–orbit coupling, which narrows the ground state's gap by 0.07 eV. Unless it is said below, a deep level stays put while those edges move, so its depth changes by that edge's shift.", "The level (0/−1) is shallow: no deeper state of its hole was found by a search that began in PBEsol, and a hydrogen-like model with a calculated band mass of 0.15 free-electron masses binds it by under 0.01 eV. The level (−1/−2) is shallow: no deeper state of its hole was found by a search that began in PBEsol, and a hydrogen-like model with a calculated band mass of 0.15 free-electron masses binds it by under 0.01 eV. At a charge of −2 and −3 the hole has a wide orbital made of the band's own states, so that hole's energy is counted from the valence-band top, and moves with it from r²SCAN to HSE06.", "At a charge of −2, one Ge atom nearby moves 2.6 Å, into the empty site, and then has 5 Ge at 2.55 to 2.99 Å. At a charge of −3, with one unpaired electron, one Ge atom nearby moves 2.6 Å, into the empty site, and then has 5 Ge at 2.55 to 2.95 Å. At a charge of −4, one Ge atom nearby moves 2.7 Å, into the empty site, and then has 5 Ge at 2.56 to 2.93 Å.", "These energies put the crystal 73 meV per atom above its competing phases of other formulas, so it is taken as level with them, which narrows the chemical potentials' range or fixes them.", "At a charge of −3 or −4 the defect has more electrons than its kind usually holds. The extra electrons may be trapped on the host's atoms beside it, and no run shows whether they would be lower if trapped far away.", "A charge more negative than −2 would be unusual for this defect, and isn't counted. Whether a charge more negative than −2 is stable isn't known, since that turns on an energy that this method can't give.", "These numbers aren't settled, and are only for information. With the Fermi level at the valence-band top, the formation energy came out at 0.94 eV at a charge of −3 and 1.03 eV at −4. Counted from the valence-band top, the runs put the level (−2/−3) at 0.02 eV and the level (−3/−4) at 0.08 eV. In mid-gap the formation energy came out at −0.08 eV.", "With the Fermi level at the valence-band top, the formation energy is 1.91 eV at a charge of +2 and 2.14 eV at +1. By these runs those charges are never stable, and in a larger cell the defect may not keep them.", "With the Fermi level less than 0.09 eV below the conduction-band bottom its energy is below zero, so it would form until it had pushed the Fermi level back. No growth is in equilibrium with so unstable a crystal. Its own atoms' chemical potentials are on average 0.07 eV higher than those that are used, and one element's may be many times that, which would shift the formation energies, but not the levels.", "At a charge of −2, −3 and −4 it has in effect become Ge on Te's site beside a vacancy of Ge. No barrier to that change was calculated, so a plain vacancy may persist, with other levels. Only the nearest neighbours are listed, so longer bonds may be left out.", "The remaining notes are on the crystal's structure and ground state.", "In r²SCAN+rVV10, a gap as narrow as this crystal's is often half the real one, or less."]}, "run_times": {"this_property": ["Our DFT code, r²SCAN single point, 2 runs (10 atoms): 12 s (49 k-points) and 18 s (192 k-points) on 4 vCPUs (AMD EPYC).", "Our DFT code, r²SCAN single point with band energies (10 atoms, 120 k-points, bands at 128 k-points): 17 s on 16 vCPUs (AMD EPYC).", "Our DFT code, r²SCAN single point with band energies, 3 runs (10 atoms): from 21 s (120 k-points, bands at 48 k-points) to 24 s (120 k-points, bands at 63 k-points) on 4 vCPUs (AMD EPYC), summing to 66 s.", "Our DFT code, HSE06 single point with band energies (10 atoms, 81 k-points, bands at 6 k-points): 4.8 min on 16 vCPUs (AMD EPYC).", "Our DFT code, r²SCAN DFPT permittivity and Born charges with their ground state (10 atoms, 49 k-points): 3.5 min on 16 vCPUs (AMD EPYC).", "Our DFT code, r²SCAN DFPT Γ-point phonons with their ground state (10 atoms, 49 k-points): 18 min on 16 vCPUs (AMD EPYC).", "pydefect, finite-size charge corrections, 24 runs: 3 to 4 s each on 4 vCPUs (AMD EPYC), summing to 83 s.", "Its runs, timed or not, include those on the perfect crystal, and any on an element, but not those behind its hull of competing phases."]}}